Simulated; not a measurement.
{"formula": "InGaN2", "space_group": "I-42d", "property": "dielectric response", "method": {"name": "r²SCAN perturbation theory, at 0 K", "program": "dft", "known_error": "In our tests against measurements, in r²SCAN, electronic permittivities of main-group and closed-shell compounds were typically 4% too high (65 crystals), and static ones under 20 were 4% off (85, mostly measured at room temperature)."}, "notes": ["In our tests on crystals that have gaps under 1.5 eV and no Pb or Bi, the electronic permittivity was up to 40% off.", "The indices and the reflectance, at normal incidence, hold well below the gap and above the vibrations, and the polarisability is by Clausius and Mossotti's relation. A single permittivity is a mean over directions, and the single index and the reflectance follow from the mean electronic permittivity. The principal indices are listed lowest first, and the birefringence is their spread.", "Tensors have x along a and y in the plane of a and b, and a Born tensor is that of the atom at its site's listed position, with a row for each direction of the field.", "The listed frequencies are harmonic, at Γ and transverse, with each degenerate set given once. Stability away from Γ wasn't calculated.", "The static permittivity is for a cell that keeps its shape, so it leaves out any part from a piezoelectric strain."], "caution": "Some of these results are doubtful; see the notes after them.", "structure": {"cell": {"a": 4.771, "c": 9.364}, "sites": [["In", "4a", 0, 0, 0], ["Ga", "4b", 0, 0, 0.5], ["N", "8d", 0.2863, 0.25, 0.125]], "relaxed_in": "r²SCAN", "starting_structure": "a calculated one from the Alexandria database"}, "values": {"static_permittivity": 12.1, "electronic_permittivity": 6.98, "ionic_permittivity": 5.08, "refractive_index": 2.64, "principal_refractive_indices": [2.633, 2.647, 2.647], "birefringence": 0.014, "reflectance_below_the_gap": 0.203, "electronic_polarisability_Å3_per_formula_unit": 8.47, "static_permittivity_tensor": [[12.0, 0, 0], [0, 12.0, 0], [0, 0, 12.3]], "electronic_permittivity_tensor": [[7.01, 0, 0], [0, 7.01, 0], [0, 0, 6.93]], "born_charges_e": [{"site": "In", "mean": 2.91, "tensor": [[2.92, -0.13, 0], [0.13, 2.92, 0], [0, 0, 2.9]]}, {"site": "Ga", "mean": 2.74, "tensor": [[2.73, 0.18, 0], [-0.18, 2.73, 0], [0, 0, 2.76]]}, {"site": "N", "mean": -2.83, "tensor": [[-2.8, 0, 0], [0, -2.85, 0.25], [0, 0.19, -2.83]]}], "infrared_active_frequencies_cm-1": [142, 166, 206, 257, 486, 498, 532, 600, 627], "permittivity_that_each_adds": [0.0, 0.11, 0.07, 0.02, 1.59, 2.87, 0.29, 0.05, 0.08], "other_optical_frequencies_cm-1": [158, 295, 572, 586, 613, 649], "highest_polar_longitudinal_frequency_cm-1": 670}, "ground_state": {"method": "r²SCAN", "program": "dft", "energy_above_hull_meV_per_atom": 33, "magnetic_order": "none"}, "notes_on_the_results": {"notes": ["The k-mesh may be coarse for the vibrations. It wasn't refined further, since a small error in their forces would change the static permittivity by under 4%.", "The least direct gap is only 0.77 eV in r²SCAN, whose gaps are usually too narrow, so the electronic permittivity and the figures that follow from it may be too large. In our tests r²SCAN's ε∞ was 7% above measurement in GaAs, but 29% in Cu₂O, whose band edge has d states.", "Of the 5.08 that the ions add to the mean permittivity, 2.87 comes from the vibration at 498 cm⁻¹ (kinetic energy 87% N) and 1.59 from that at 486 cm⁻¹ (86% N). The lowest vibration that adds 0.1 or more is at 166 cm⁻¹ (54% Ga and 41% In), and adds 0.11. The polar vibrations' mean frequency, weighted by what each adds and taken over inverse squares, is 446 cm⁻¹.", "The lowest optical vibration's kinetic energy is 84% In and 10% Ga, and the highest one's 100% N.", "The remaining notes are on the crystal's structure and ground state.", "At its size, the gap in r²SCAN is typically 20 to 40% too narrow, by our tests, and can be under half the real one."]}, "run_times": {"this_property": ["r²SCAN DFPT Γ-point phonons, permittivity and Born charges with their ground state (8 atoms, 400 k-points, further k-points of its own for the field's response): 30 s on 16 vCPUs (AMD EPYC)."]}}